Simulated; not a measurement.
{"formula": "YCuGa", "space_group": "C2/m", "property": "electric field gradients and quadrupole couplings", "method": {"name": "r²SCAN", "program": "dft", "known_error": "In our tests on 74 crystals, 83 quadrupole couplings of various elements lay typically 10% from the measured ones, and within 25% four times in five, though small ones can be far off."}, "notes": ["The gradients are for atoms at rest. Vzz is the tensor's principal value of largest size. A coupling is the size of eQVzz/h, for the isotope's tabulated quadrupole moment Q (Stone, IAEA, INDC(NDS)-0833, 2021)."], "caution": "Some of these results are doubtful; see the notes after them.", "values": {"sites": {"Y": {"Vzz_1e21_V_per_m2": 3.04, "asymmetry": 0.27}, "Cu": {"Vzz_1e21_V_per_m2": 4.08, "asymmetry": 0.16, "Vzz_axis": "at 83° to its shortest bond (to Ga)", "isotope": "63Cu", "quadrupole_coupling_size_MHz": 21.7, "highest_NQR_line_MHz": 10.9}, "Ga": {"Vzz_1e21_V_per_m2": 6.01, "asymmetry": 0.36, "isotope": "69Ga", "quadrupole_coupling_size_MHz": 24.9, "highest_NQR_line_MHz": 12.7}}}, "structure": {"cell": {"a": 10.102, "b": 4.3, "c": 7.032, "beta": 132.27}, "sites": [["Y", "4i", 0.0373, 0, 0.2948], ["Cu", "4i", 0.3329, 0, 0.2849], ["Ga", "4i", 0.334, 0, 0.8855]], "relaxed_in": "r²SCAN", "starting_structure": "a guess, made by putting other elements into another crystal's structure, and relaxing or resizing it with learned potentials"}, "ground_state": {"method": "r²SCAN", "program": "dft", "energy_above_hull_meV_per_atom": 23, "magnetic_order": "none"}, "notes_on_the_results": {"notes": ["By Löwdin's projections, Cu's d orbitals hold 9.68 electrons, and dxy + dx²−y² − (dxz + dyz)/2 − dz² is −0.01, with z along the axis of Vzz. These counts move charge from anions to cations, so they compare only between sites with like neighbours, and to about 0.03 electron. A positive imbalance makes Vzz more positive, but uneven p orbitals, which aren't counted, often outweigh it.", "At Y and Ga, a coarser mesh of k-points may change the gradient by up to a quarter, or by 0.04 × 10²¹ V/m² where it is small.", "The remaining notes are on the crystal's structure and ground state.", "The crystal lies 23 meV per atom above another structure of this formula, one from Alexandria in space group Pnma."]}, "run_times": {"this_property": ["r²SCAN single point with electric field gradients, 2 runs (6 atoms): 17 s (1,620 k-points) and 21 s (3,840 k-points) on 16 vCPUs (AMD EPYC).", "r²SCAN single point (6 atoms, 864 k-points): 67 s on 4 vCPUs (Intel Xeon).", "Together these used 15 vCPU-minutes."]}}